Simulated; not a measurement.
{"formula": "BaZrO3", "space_group": "R-3", "property": "electric field gradients and quadrupole couplings", "method": {"name": "r²SCAN", "program": "dft", "known_error": "In our tests on 74 crystals, 83 quadrupole couplings of various elements lay typically 10% from the measured ones, and within 25% four times in five, though small ones can be far off."}, "notes": ["The gradients are for atoms at rest. Vzz is the tensor's principal value of largest size. A coupling is the size of eQVzz/h, for the isotope's tabulated quadrupole moment Q (Stone, IAEA, INDC(NDS)-0833, 2021).", "The remaining notes are on the crystal's structure and ground state.", "The gap in r²SCAN is typically 20 to 30% too narrow, by our tests."], "caution": "The crystal's structure or ground state is in some doubt; see the notes after the results.", "structure": {"cell": {"a": 5.767, "c": 17.067}, "sites": [["Ba", "6c", 0, 0, 0.1295], ["Zr", "6c", 0, 0, 0.3429], ["O", "18f", 0.0115, 0.4225, 0.929]], "relaxed_in": "r²SCAN", "starting_structure": "a calculated one from the Open Quantum Materials Database"}, "values": {"sites": {"Ba": {"Vzz_1e21_V_per_m2": 1.99, "asymmetry": 0.0, "isotope": "137Ba", "quadrupole_coupling_size_MHz": 11.4, "highest_NQR_line_MHz": 5.68}, "Zr": {"Vzz_1e21_V_per_m2": -1.59, "asymmetry": 0.0, "isotope": "91Zr", "quadrupole_coupling_size_MHz": 6.78, "highest_NQR_line_MHz": 2.04}, "O": {"Vzz_1e21_V_per_m2": 1.69, "asymmetry": 0.26, "Vzz_axis": "at 83° to its shortest bond (to Zr)", "isotope": "17O", "quadrupole_coupling_size_MHz": 1.05, "highest_NQR_line_MHz": 0.31}}}, "ground_state": {"method": "r²SCAN", "program": "dft", "energy_above_hull_meV_per_atom": 126, "magnetic_order": "none"}, "notes_on_the_results": {"notes": ["By Löwdin's projections, O's p orbital along the axis of Vzz holds 1.66 electrons, and the two across it 1.66 each on average. These counts move charge from anions to cations, so they compare only between sites with like neighbours, and to about 0.03 electron. In our tests an imbalance of under 0.2 electron followed the gradient poorly.", "The remaining notes are on the crystal's structure and ground state.", "The crystal lies 126 meV per atom above another structure of this formula, one from the Materials Project in space group I4/mcm."]}, "run_times": {"this_property": ["r²SCAN single point with electric field gradients (10 atoms, 245 k-points): 16 s on 4 vCPUs (Intel Xeon).", "r²SCAN single point (10 atoms, 245 k-points): 13 s on 4 vCPUs (Intel Xeon).", "Together these used 1.9 vCPU-minutes."]}}